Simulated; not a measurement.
{"formula": "CaLaNi2P2", "space_group": "P-3m1", "property": "orbital make-up of the electronic states", "method": {"name": "r²SCAN, with Löwdin's projections of the states", "program": "our DFT code", "known_error": "In our tests on 61 crystals, our DFT code and VASP agreed within 0.05 eV on a centre and 1 point on a share nine times in ten, but another choice of orbitals often changes a share by 10 to 60% of itself, and typically moves a centre by 0.1 eV, or by 0.3 for an early metal's d and 0.7 for a metal's p."}, "notes": ["Our DFT code projects the states on free atoms' orbitals, made orthogonal by Löwdin's method, and our own script averages over energy, so counts and shares are approximate.", "A shell's centre is the mean energy of the middle 80% of its filled states, over all its element's atoms, and its marks are the means around their 10% and 90% points. Its count includes its share of the bonds, so a formally empty shell has one too.", "Energies are from the Fermi level, and states are counted down to −12 eV, or −17 for La 5d and P 3p. A shell may have gaps between its marks, so its centre is a mean and needn't be a level. Weight in a distant band can pull a mark far out, and the centre too.", "Densities of states are of both spins, and are converged to about 5%, except beside narrow peaks and in dips. Those at the Fermi level are averaged over about 0.1 eV, so beside a steep edge they take in its tail.", "The rest of the states lies in shells that aren't named, such as most elements' outer s, or in no orbital, as between the atoms. Most metals' empty p shells aren't projected on, so their neighbours' counts and shares take in part of that weight.", "The empty d shell of Ca is projected on for the shares, and not for the counts.", "The d shells of Ca and La are wide enough to take in part of the neighbours' states, so their weight in the filled states and at the Fermi level can be too high.", "The f shell of La is empty in the free atom, so its count is mixed in from other states, and its weight in the filled states and at the Fermi level depends much on the projection."], "values": {"filled_shells": {"La 5d": {"electrons_per_atom": 2.2, "centre_eV": null, "lower_mark_eV": null, "upper_mark_eV": -0.6}, "La 4f": {"electrons_per_atom": 0.2, "centre_eV": -1.84, "lower_mark_eV": -5.0, "upper_mark_eV": -0.4}, "Ni 3d": {"electrons_per_atom": 8.9, "centre_eV": -1.77, "lower_mark_eV": -3.6, "upper_mark_eV": -0.7}, "P 3p": {"electrons_per_atom": 4.2, "centre_eV": -3.39, "lower_mark_eV": -5.1, "upper_mark_eV": -0.7}}, "states_at_the_fermi_level_per_eV_per_atom": 0.33, "mean_states_per_eV_per_atom_in_ranges_from_the_fermi_level": {"−1.5 to 0 eV": 0.96, "−0.3 to 0 eV": 0.37, "0 to 0.3 eV": 0.4, "0 to 1.5 eV": 0.41}, "shares_at_the_fermi_level_percent": {"Ni 3d": 41, "P 3p": 23, "La 5d": 18, "Ca 3d": 7, "La 4f": 2, "the rest": 9}, "states_at_the_fermi_level_per_eV_per_atom_of_its_element": {"Ca 3d": 0.14, "La 5d": 0.35, "La 4f": 0.044, "Ni 3d": 0.41, "P 3p": 0.23}}, "structure": {"cell": {"a": 3.928, "c": 8.271}, "sites": [["Ca", "1a", 0, 0, 0], ["La", "1b", 0, 0, 0.5], ["Ni", "2d", "1/3", "2/3", 0.2494], ["P", "2d", "1/3", "2/3", 0.7562]], "relaxed_in": "r²SCAN", "starting_structure": "a calculated one from the Alexandria database"}, "ground_state": {"method": "r²SCAN", "program": "our DFT code", "energy_above_hull_meV_per_atom": 0, "magnetic_order": "none"}, "notes_on_the_results": {"notes": ["Part of La 5d lies far down, among the s bands, which pull its lower mark down to −8.9 eV, and can pull its centre too, which comes out at −2.96 eV, so neither is given as a value.", "Within 1.5 eV of the Fermi level the density of states, per eV and atom and averaged over about 0.1 eV, is highest (1.69) at the lower end of that range. Within 1.5 eV of the Fermi level it is lowest (0.24) at +1.05 eV."]}, "run_times": {"this_property": ["Our DFT code, r²SCAN single point with density of states, 2 runs (6 atoms, 500 k-points, 2,888-point k-mesh for the density of states): 10 to 13 s each on 16 vCPUs (AMD EPYC).", "Of these, the runs added for the analysis of the shells (methods run: r²SCAN) used 2.7 vCPU-minutes.", "Of these, the runs added for the analysis of the Fermi level (methods run: r²SCAN) used 3.5 vCPU-minutes.", "A calculation may also rest on runs that weren't added for it."]}}